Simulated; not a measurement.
{"formula": "AgGaGe2Se6", "space_group": "Cc", "property": "Bader charges", "method": {"name": "r²SCAN+rVV10, with Bader's analysis of the density", "program": "our DFT code", "known_error": "In our tests on over 100 crystals, our DFT code's and VASP's mean charges of an element differed by 0.01 e in the median, and by about 0.3 e at most, in perchlorates, where our DFT code's match a calculation with all the electrons."}, "notes": ["Sites are numbered by element in the order of the structure's list, and are given only where an element's atoms differ by 0.05 e or more.", "A Bader charge is not an oxidation state: in a salt it's usually smaller, and in an alloy it also counts how the atoms share the space.", "Our own script averages the atoms' charges, and gives any maximum of the density on a bond between two like atoms of a non-metal or metalloid to those atoms.", "The remaining notes are on the crystal's structure and ground state.", "r²SCAN+rVV10 puts Cu's and Ag's filled d levels too high, so such a compound's gap is typically 0.6 to 1.1 eV too narrow, and can close."], "values": {"mean_charges_e": {"Ag": 0.39, "Ga": 1.07, "Ge": 1.01, "Se": -0.58}, "charges_of_unlike_sites_e": {"Se1": -0.52, "Se2": -0.59, "Se3": -0.58, "Se4": -0.53, "Se5": -0.63, "Se6": -0.63}, "mean_basin_volumes_Å3": {"Ag": 24.1, "Ga": 14.1, "Ge": 15.1, "Se": 32.3}}, "structure": {"cell": {"a": 7.082, "b": 12.44, "c": 12.41, "beta": 105.43}, "sites": [["Ag", "4a", 0, 0.2055, 0], ["Ga", "4a", 0.0618, 0.124, 0.5853], ["Ge", "4a", 0.2207, 0.0035, 0.8574], ["Ge", "4a", 0.4325, 0.2552, 0.8046], ["Se", "4a", 0.0198, 0.4276, 0.3353], ["Se", "4a", 0.2361, 0.0324, 0.0468], ["Se", "4a", 0.24, 0.2927, 0.6218], ["Se", "4a", 0.2572, 0.1819, 0.3164], ["Se", "4a", 0.2788, 0.3369, 0.932], ["Se", "4a", 0.4339, 0.4259, 0.2388]], "relaxed_in": "r²SCAN+rVV10", "starting_structure": "a calculated one from the Materials Project"}, "ground_state": {"method": "r²SCAN+rVV10", "program": "our DFT code", "energy_above_hull_meV_per_atom": 18, "magnetic_order": "none"}, "run_times": {"this_property": ["Our DFT code, r²SCAN+rVV10 single point with Bader charges (20 atoms, 75 k-points): 42 s on 16 vCPUs (AMD EPYC)."]}}